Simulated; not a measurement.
{"material": "amorphous SiO₂/largely crystalline HfO₂ with an oxide layer of 75% Th and 25% Ge", "family": "dipole layers between amorphous silica and largely crystalline hafnia", "design": {"dopant": "Ge", "codopant": "Th", "share": 75}, "added_cations_1e14_per_cm2": {"Ge": 1.81, "Th": 5.44}, "method": "Learned potentials made this structure. NEP89 quenched the two films, and PET-MAD relaxed them, and then, with every mass set to 25 u, melted the middle of the stack at 5000 K, held it at 3200 K for 4.5 ps, cooled it to 1400 K in 9 ps and then to 100 K, and relaxed it. r²SCAN at 500 eV (PAW, Γ point, dipole correction) then relaxed it for up to 12 steps, towards 0.12 eV/Å. Atoms tagged 0 stayed where the potentials put them, and those tagged 2 moved as one body. The undoped stacks' and crystalline oxides' values were calculated beforehand in the DFT code, with the same PAW files. A threshold shift is the vacuum step of a blank, which is the same stack with a layer of HfO₂, less this stack's.", "check_against_measurements": "This method missed its check: for six elements, differences between mean shifts were 0.32 V off, where 0.25 was allowed and predicting no change gives 0.44. That supports a large change's direction, and not its size. The other quantities are unchecked. No measured shift was compared for Ge. No measured shift was compared for Th.", "limits": "There is no silicon channel, gate metal or fixed charge, and the layer was put at the interface by hand. The potentials have no explicit long-range electrostatics. PET-MAD's energies favour large dipoles more than r²SCAN's do, so it probably exaggerates differences between layers. The slab's free faces can set its gap. The melt's height is fixed by an assumed volume for each oxide, which the added thickness mostly repeats.", "note": "This is one small glass. Its step scatters from glass to glass by 0.6 to 1.2 V, depending on the layer, so only the mean of many is a prediction. A state's shares are as the DFT code divides it among the atoms, and another division would give other shares.", "zero_of_the_shifts": "The blank only adds HfO₂ to HfO₂, which should shift nothing, yet its vacuum step lies 0.26 ± 0.05 V from that of the stack with no layer, for an unknown cause. So the zero of these shifts is unsure by about that much, and those from the blank were mostly more negative than the measured ones.", "threshold_shift_of_all_cells_V": {"mean": -0.305, "standard_error": 0.062, "cells": 126, "mean_from_the_stack_with_no_layer": -0.036}, "r2SCAN": {"vacuum_step_hafnia_less_silica_eV": -2.324, "slab_gap_eV": 3.297, "highest_filled_state_shares": {"O": 0.93, "Si": 0.03, "Hf": 0.01, "Th": 0.04, "Ge": 0.0}, "lowest_empty_state_shares": {"O": 0.41, "Si": 0.0, "Hf": 0.58, "Th": 0.0, "Ge": 0.0}, "threshold_shift_V": 0.533, "largest_force_left_eV_per_angstrom": 0.215, "dopants": {"Ge": {"effective_coordination_number": 3.93, "oxygen_bond_angstrom": 1.765, "share_of_its_oxygens_on_Si": 0.25, "share_of_its_oxygens_on_Hf": 0.38}, "Th": {"effective_coordination_number": 5.54, "oxygen_bond_angstrom": 2.327, "share_of_its_oxygens_on_Si": 0.31, "share_of_its_oxygens_on_Hf": 0.58}}, "Si_O_Si_bridges": 41, "oxygens_on_one_Si": 14, "O_O_bonds": 0}, "structure_from_the_learned_potentials": {"cell_angstrom": [10.5, 10.5, 30.0], "elements": "O O Si O Si O Si O O O O Si O Si O O Si O O O O O O Si O O O O Si O O O Si Si Si O O Si O O Si O Si O O Si Si O O Si O Si Si O Si Si O O O O O O O O O O O Si O O Si Si Hf O O Hf O Hf Hf O O O O O O Hf O Hf O O O O O Hf Hf O Hf Hf O O Hf Hf O O Hf Hf Hf O O Hf O Hf O O O O O O Hf Hf O O O Hf O Hf O O O O O O O O O O O O Hf O O O Hf Hf O O O O O Th Th O O Th Ge O O O O O O Th Th O O Ge O Th", "tags": "111000110001001010101111110011110111101001001100010100001011100110110101222222112212222211212222122111211211212111222212121211211121111121121121111111111111111111111111", "positions_angstrom": [[7.515, 2.843, 10.805], [3.378, 5.701, 10.151], [0.452, 6.186, 11.066], [10.055, 2.446, 9.194], [4.059, 4.326, 6.244], [10.076, 6.903, 8.036], [3.414, 4.772, 14.115], [6.798, 1.448, 18.72], [9.13, 8.247, 6.157], [6.52, 6.773, 7.999], [8.006, 0.011, 6.089], [5.124, 9.43, 10.972], [5.602, 4.932, 6.178], [1.937, 6.441, 5.936], [1.11, 7.242, 9.998], [5.473, 0.71, 6.826], [4.273, 4.659, 11.069], [7.048, 4.171, 8.231], [7.212, 7.272, 12.531], [9.766, 10.467, 7.942], [8.995, 0.281, 10.324], [5.506, 8.11, 10.074], [4.821, 0.07, 9.888], [3.979, 1.432, 9.559], [5.365, 2.349, 9.227], [9.734, 6.893, 11.887], [3.003, 5.303, 5.398], [2.064, 6.485, 7.561], [9.462, 0.143, 11.843], [3.51, 3.377, 10.262], [1.417, 3.997, 8.976], [8.286, 1.727, 16.382], [3.913, 1.186, 6.67], [8.412, 7.778, 11.613], [6.493, 3.442, 9.633], [5.273, 0.011, 14.248], [1.359, 5.676, 12.267], [9.46, 9.825, 6.452], [5.787, 4.641, 10.535], [7.665, 1.368, 8.284], [1.809, 9.397, 6.193], [8.102, 7.818, 10.017], [6.841, 5.403, 7.175], [6.835, 9.361, 8.202], [8.889, 9.204, 12.345], [0.378, 3.47, 10.099], [6.793, 7.977, 9.058], [0.389, 10.054, 5.668], [3.007, 0.001, 5.961], [6.25, 2.646, 17.718], [3.948, 2.685, 5.952], [2.899, 4.492, 9.15], [1.074, 7.456, 8.396], [0.328, 6.162, 5.631], [9.141, 1.09, 8.958], [9.542, 6.713, 6.509], [2.706, 1.168, 13.153], [3.537, 4.511, 7.725], [6.354, 9.803, 11.932], [6.81, 2.513, 13.571], [10.17, 4.876, 10.445], [3.166, 1.264, 8.116], [1.465, 8.93, 7.756], [0.96, 2.738, 11.459], [4.092, 4.594, 12.636], [2.218, 7.992, 5.431], [0.58, 0.196, 11.973], [7.957, 2.761, 12.415], [8.254, 5.712, 6.396], [2.699, 1.055, 10.543], [6.946, 0.243, 7.332], [1.753, 1.316, 11.793], [9.799, 8.835, 24.165], [2.795, 2.338, 22.596], [8.044, 4.742, 24.591], [8.048, 0.928, 23.076], [9.793, 2.34, 22.593], [4.546, 0.928, 23.079], [4.416, 5.454, 18.948], [7.947, 3.627, 20.312], [2.796, 7.585, 22.58], [1.047, 9.98, 24.597], [3.142, 4.358, 20.079], [8.05, 9.984, 24.597], [9.797, 5.058, 22.777], [6.298, 8.836, 24.169], [6.296, 10.312, 22.787], [1.049, 6.173, 23.059], [9.608, 0.978, 19.026], [9.74, 3.59, 18.43], [4.544, 9.983, 24.602], [0.828, 3.622, 20.472], [9.802, 7.586, 22.577], [2.798, 3.591, 24.178], [6.296, 3.594, 24.173], [8.045, 2.298, 24.548], [2.712, 2.428, 20.454], [9.795, 3.592, 24.175], [9.798, 10.312, 22.781], [6.345, 8.984, 19.131], [6.846, 1.196, 15.042], [8.215, 5.15, 18.828], [4.548, 2.296, 24.553], [6.325, 5.817, 19.376], [6.5, 7.562, 20.459], [1.047, 0.927, 23.075], [9.714, 2.428, 20.381], [0.713, 6.669, 15.685], [1.047, 7.537, 24.535], [9.817, 7.705, 20.403], [1.047, 4.736, 24.593], [1.214, 5.09, 19.181], [2.623, 6.653, 18.793], [4.511, 6.83, 20.744], [6.297, 5.059, 22.771], [8.05, 7.543, 24.53], [6.292, 2.338, 22.592], [2.799, 5.056, 22.779], [6.687, 8.844, 13.689], [8.048, 6.176, 23.057], [9.325, 8.879, 18.625], [4.548, 4.74, 24.593], [8.219, 6.34, 20.799], [2.797, 8.834, 24.167], [0.879, 8.938, 20.478], [7.941, 10.172, 19.379], [1.043, 2.293, 24.55], [8.572, 6.625, 14.846], [1.077, 1.187, 20.889], [7.794, 9.876, 14.982], [6.299, 7.589, 22.578], [5.234, 3.351, 18.854], [7.16, 3.957, 17.36], [10.026, 6.258, 18.802], [0.72, 1.757, 16.719], [9.789, 3.999, 15.732], [4.55, 7.542, 24.53], [7.907, 1.105, 20.973], [6.315, 2.381, 20.511], [2.797, 10.31, 22.784], [1.056, 6.402, 20.9], [4.527, 1.506, 20.946], [4.547, 6.175, 23.058], [2.65, 7.886, 20.428], [3.879, 9.229, 12.063], [3.22, 6.328, 14.436], [1.053, 8.881, 17.006], [5.5, 1.95, 16.464], [2.224, 4.397, 17.536], [2.803, 2.728, 16.377], [2.801, 7.562, 16.17], [3.097, 9.339, 19.239], [4.47, 4.124, 15.194], [6.462, 5.741, 15.634], [9.706, 2.67, 16.823], [8.83, 4.018, 12.863], [2.051, 3.918, 14.471], [8.165, 8.89, 20.91], [8.823, 1.37, 12.662], [7.837, 6.513, 17.34], [2.7, 1.745, 18.564], [1.186, 10.407, 18.638], [9.503, 7.854, 16.45], [5.732, 7.626, 14.936], [2.875, 9.348, 14.837], [3.652, 10.177, 13.542], [4.708, 6.143, 17.104], [10.38, 5.187, 13.985]]}, "structure_after_r2SCAN": {"cell_angstrom": [10.5, 10.5, 30.0], "elements": "O O Si O Si O Si O O O O Si O Si O O Si O O O O O O Si O O O O Si O O O Si Si Si O O Si O O Si O Si O O Si Si O O Si O Si Si O Si Si O O O O O O O O O O O Si O O Si Si Hf O O Hf O Hf Hf O O O O O O Hf O Hf O O O O O Hf Hf O Hf Hf O O Hf Hf O O Hf Hf Hf O O Hf O Hf O O O O O O Hf Hf O O O Hf O Hf O O O O O O O O O O O O Hf O O O Hf Hf O O O O O Th Th O O Th Ge O O O O O O Th Th O O Ge O Th", "tags": "111000110001001010101111110011110111101001001100010100001011100110110101222222112212222211212222122111211211212111222212121211211121111121121121111111111111111111111111", "positions_angstrom": [[7.528, 2.987, 10.774], [3.47, 6.03, 9.932], [0.342, 6.225, 10.974], [10.055, 2.446, 9.194], [4.059, 4.326, 6.244], [10.076, 6.903, 8.036], [3.127, 5.231, 13.935], [6.376, 1.994, 18.538], [9.13, 8.247, 6.157], [6.52, 6.773, 7.999], [8.006, 0.011, 6.089], [5.15, 9.476, 10.955], [5.602, 4.932, 6.178], [1.937, 6.441, 5.936], [1.07, 7.299, 9.993], [5.473, 0.71, 6.826], [4.26, 5.049, 11.009], [7.048, 4.171, 8.231], [7.112, 7.43, 12.348], [9.766, 10.467, 7.942], [8.983, 0.314, 10.333], [5.535, 8.124, 10.106], [4.828, 0.032, 9.79], [4.016, 1.389, 9.514], [5.267, 2.468, 9.369], [9.687, 6.998, 11.85], [3.003, 5.303, 5.398], [2.064, 6.485, 7.561], [9.478, 0.273, 11.845], [3.424, 3.76, 10.42], [1.399, 4.165, 8.968], [8.004, 2.181, 16.309], [3.913, 1.186, 6.67], [8.382, 7.922, 11.547], [6.439, 3.573, 9.674], [5.227, 0.286, 14.134], [1.263, 5.687, 12.146], [9.46, 9.825, 6.452], [5.794, 4.825, 10.542], [7.665, 1.368, 8.284], [1.809, 9.397, 6.193], [8.16, 7.907, 9.944], [6.841, 5.403, 7.175], [6.835, 9.361, 8.202], [8.909, 9.317, 12.359], [0.328, 3.575, 10.024], [6.793, 7.977, 9.058], [0.389, 10.054, 5.668], [3.007, 0.001, 5.961], [5.886, 3.152, 17.473], [3.948, 2.685, 5.952], [2.889, 4.69, 9.148], [1.074, 7.456, 8.396], [0.328, 6.162, 5.631], [9.141, 1.09, 8.958], [9.542, 6.713, 6.509], [2.698, 1.421, 13.097], [3.537, 4.511, 7.725], [6.375, 9.935, 11.884], [6.77, 2.751, 13.441], [10.029, 4.957, 10.326], [3.166, 1.264, 8.116], [1.465, 8.93, 7.756], [0.913, 2.878, 11.392], [4.056, 5.224, 12.588], [2.218, 7.992, 5.431], [0.601, 0.352, 11.935], [7.997, 2.94, 12.363], [8.254, 5.712, 6.396], [2.778, 1.264, 10.553], [6.946, 0.243, 7.332], [1.749, 1.516, 11.745], [9.372, 9.47, 23.949], [2.368, 2.973, 22.38], [7.617, 5.377, 24.375], [7.621, 1.562, 22.86], [9.367, 2.975, 22.377], [4.119, 1.562, 22.863], [3.99, 5.972, 18.702], [7.54, 4.203, 20.118], [2.369, 8.22, 22.364], [0.62, 10.614, 24.381], [2.758, 4.913, 19.908], [7.623, 10.619, 24.381], [9.371, 5.693, 22.561], [5.871, 9.471, 23.953], [5.869, 10.947, 22.571], [0.622, 6.808, 22.843], [9.199, 1.569, 18.846], [9.406, 4.178, 18.274], [4.117, 10.618, 24.386], [0.43, 4.217, 20.308], [9.375, 8.221, 22.361], [2.371, 4.226, 23.962], [5.87, 4.229, 23.957], [7.618, 2.933, 24.332], [2.296, 3.007, 20.26], [9.369, 4.227, 23.959], [9.372, 10.947, 22.565], [5.972, 9.528, 18.86], [6.661, 1.495, 14.934], [7.812, 5.725, 18.65], [4.122, 2.931, 24.337], [5.887, 6.329, 19.204], [6.067, 8.134, 20.216], [0.62, 1.562, 22.859], [9.315, 3.017, 20.185], [0.268, 7.171, 15.587], [0.62, 8.172, 24.319], [9.408, 8.3, 20.199], [0.621, 5.371, 24.377], [0.798, 5.635, 18.963], [2.197, 7.187, 18.581], [4.091, 7.44, 20.539], [5.87, 5.694, 22.555], [7.623, 8.178, 24.314], [5.866, 2.973, 22.376], [2.372, 5.691, 22.563], [6.725, 8.981, 13.646], [7.621, 6.811, 22.841], [8.952, 9.483, 18.461], [4.122, 5.375, 24.377], [7.795, 6.943, 20.579], [2.37, 9.469, 23.951], [0.478, 9.523, 20.276], [7.532, 10.753, 19.188], [0.616, 2.928, 24.334], [8.045, 7.383, 14.672], [0.653, 1.78, 20.687], [7.666, 10.188, 15.041], [5.872, 8.224, 22.362], [4.79, 3.882, 18.519], [6.826, 4.452, 17.185], [9.622, 6.827, 18.633], [0.394, 2.345, 16.557], [9.348, 4.57, 15.63], [4.124, 8.178, 24.314], [7.462, 1.702, 20.77], [5.901, 2.988, 20.286], [2.37, 10.946, 22.568], [0.642, 6.988, 20.693], [4.12, 2.107, 20.751], [4.121, 6.81, 22.842], [2.235, 8.444, 20.197], [3.869, 9.394, 12.023], [2.621, 6.706, 14.305], [0.664, 9.484, 16.775], [5.22, 2.4, 16.21], [1.93, 4.935, 17.376], [2.57, 3.207, 16.254], [2.397, 8.015, 16.047], [2.679, 9.846, 18.957], [4.176, 4.67, 15.087], [6.121, 6.19, 15.472], [9.361, 3.215, 16.69], [8.886, 4.187, 12.824], [1.842, 4.226, 14.302], [7.728, 9.484, 20.714], [8.822, 1.52, 12.636], [7.417, 7.047, 17.183], [2.317, 2.245, 18.41], [0.765, 10.965, 18.434], [9.097, 8.471, 16.3], [5.344, 7.968, 14.599], [2.744, 9.742, 14.762], [3.633, 10.416, 13.452], [4.323, 6.713, 16.906], [10.27, 5.585, 13.921]]}, "run_times": ["melt and quench of 2 cells with the learned potential PET-MAD, 64 runs (168 atoms): 3,576 to 6,918 s each on 4 vCPUs (AMD EPYC, Intel Xeon).", "r²SCAN relaxation, 127 runs (168 atoms): 183 to 1,219 s each on 16 vCPUs (AMD EPYC, Intel Xeon).", "HSE06 single point, 4 runs (168 atoms): 518 to 1,259 s each on 16 vCPUs (AMD EPYC, Intel Xeon)."]}